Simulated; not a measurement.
{"formula": "ScF3", "space_group": "Pm-3m", "property": "point defect", "of": {"defect": "Hf on Sc's site"}, "method": {"name": "HSE06 supercell at one k-point, with the atoms held where r²SCAN left them after a search in PBEsol, and corrected for its size", "program": "VASP 6.6.1, with our DFT code for the band gap and the permittivities, and pydefect 0.10.1 for the correction"}, "notes": ["Charges from +1 to −1 were calculated, in a supercell of 48 atoms whose images lie 9.9 Å apart. There, at one mean-value k-point, away from Γ, VASP relaxed nine defect structures with PBEsol, and then, with r²SCAN, the best at each charge that the defect held. A relaxation stops, often at its first step in the second functional, once it is predicted to gain under 4 meV more in the first or 8 meV in the second, and that gain is counted. One that runs out of steps may have up to 50 meV left. The size correction (after Kumagai and Oba) uses a static permittivity of 7.4.", "Only the nearest neighbours are listed, so longer bonds may be left out.", "The remaining notes are on the crystal's structure and ground state.", "The gap of a halide in r²SCAN is typically 25 to 35% too narrow, by our tests."], "caution": "Some of these results are doubtful; see the notes after them.", "values": {"host_band_gap_eV": 8.8, "stable_charges": [1, 0], "further_charges_may_be_stable": true, "transition_levels": [{"charges": "+1/0", "above_valence_band_eV": null, "below_conduction_band_eV": null}]}, "structure": {"cell": {"a": 4.03}, "sites": [["Sc", "1a", 0, 0, 0], ["F", "3d", 0.5, 0, 0]], "relaxed_in": "r²SCAN", "starting_structure": "a calculated one from the Materials Project"}, "ground_state": {"method": "r²SCAN", "program": "our DFT code", "energy_above_hull_meV_per_atom": 0, "magnetic_order": "none"}, "notes_on_the_results": {"notes": ["VASP then ran HSE06 on two of the defect's structures and on the perfect cell, with the atoms held. Those are the states that were stable in r²SCAN or might become so, with any other spin that lay lowest in PBEsol but that neither of the two could hold, and the hybrid hasn't tested any other charge. The valence-band top is the perfect cell's highest level, moved by r²SCAN's step from its k-point to the true top, and the gap of 8.8 eV is HSE06's by our DFT code.", "As the Fermi level rises through the gap, the defect's charge goes from +1 to 0. (+1/0) isn't settled: at a charge of 0, the study in r²SCAN, with self-interaction taken out, traps its electron, and the hybrid binds it less than that study does, and by under 0.6 eV if at all, on a structure from that study. It isn't known whether the defect can turn negative.", "Counting from the valence-band top, the study from r²SCAN's energies, in the same gap, has (+1/0) at 7.48 eV. That study's energy at a charge of 0 isn't plain r²SCAN's, whose self-interaction tends to spread a carrier. The trapped electron's energy is taken from its orbital, as calculated in the same structure without that carrier.", "At a charge of +1, it has 6 F at 1.99 Å, where Sc had 6 F at 2.02 Å.", "With self-interaction taken out, the study in r²SCAN traps an electron 1.32 eV from the conduction-band bottom, at a charge of 0. Methods can differ by half an eV or more on such a carrier, even on one structure.", "Where Hf has a partly filled d or f shell, its levels are less sure, since its structures and spins come from semilocal functionals, and a hybrid too can misplace such a shell. At a charge of −1 the extra electrons spread widely from each of the search's usual starting structures that settled in PBEsol, whose conduction band lies too low. So three distorted starting structures were relaxed again at a k-point where that band lies 0.07 eV higher. None gave a settled structure with those electrons localised in the gap. A DX centre isn't ruled out.", "These further numbers aren't settled. A state at a charge of 0 isn't counted, since a carrier is bound less than in r²SCAN with its self-interaction taken out. If it is counted, then by HSE06's own states, at +1 and 0, (+1/0) lies 0.04 eV inside the conduction band.", "No starting structure put a second electron into the first one's distortion, so a state with two may lie lower than any here, which would deepen its level or add one.", "HSE06 often makes so wide a gap too narrow, by a few tenths of an eV or, in the widest, by over 2 eV, so levels may lie further from one edge or both than is given, and one just inside the true gap may be missed.", "The remaining notes are on the crystal's structure and ground state.", "The crystal's relaxation began in space group R32 with 4 atoms in the primitive cell, and ended within 0.03 Å of the higher symmetry of space group Pm-3m."], "on_the_method": {"known_error": "Twenty donors' levels were 0.13 eV from measured ones on average, but the eight deeper than 0.1 eV were 0.3 off and the worst 1.2."}}, "run_times": {"this_property": ["Our DFT code, r²SCAN single point (4 atoms, 128 k-points): 5 s on 4 vCPUs (AMD EPYC).", "Our DFT code, HSE06 single point with band energies (4 atoms, 5×5×5 k-mesh, bands at 1 k-point): 17 s on 16 vCPUs (AMD EPYC).", "Our DFT code, r²SCAN single point with band energies (4 atoms, 7×7×7 k-mesh, bands at 4 k-points): 3 s on 4 vCPUs (AMD EPYC).", "Our DFT code, r²SCAN DFPT Γ-point phonons, permittivity and Born charges with their ground state (4 atoms, 128 k-points, further k-points of its own for the field's response): 9 s on 4 vCPUs (AMD EPYC).", "pydefect, finite-size charge corrections, 15 runs: 2 to 3 s each on 4 vCPUs (AMD EPYC), summing to 41 s.", "Its runs, timed or not, include those on the perfect crystal, and the semilocal search for the defect's structures."]}}